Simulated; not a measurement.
{"property": "migration barrier of a dopant or an impurity", "host": "MoS2", "host_structure": "bulk 2H", "guest": "Br", "defect": "interstitial Br", "charge": -1, "unpaired_electrons": 0, "choice_of_charge": "A rough first look in r²SCAN tried the charges +1 and −1. This one was taken as the lowest of those over part of the gap. It needn't be the stable one at a given Fermi level.", "definition": "The highest point of the lowest path that was found on which the guest can travel without end in at least one direction, counted from the defect's lowest form (a form is a relaxed local minimum), at a fixed charge and spin. As for diffusion in equilibrium, the path needn't pass through that form, though a guest that starts there has to get out of it first. The guest may take a host atom's site while that atom stays beside it (within 3.3 Å for the lowest form, unless the path has a lower one, and about 4.7 Å on the way, or 0.3 Å more in the larger cell). It leaves out the energy to form the defect, and any trapping at others.", "method": "Plane-wave PAW DFT in our DFT code, on the host's measured lattice (Physical Review B 65, 092105, 2002), with the supercell fixed and all atoms free, but for one far atom in each layer, whose two coordinates along the layer were fixed to keep the layers in register. Forms were relaxed from many starts and joined by climbing-image elastic bands, in r²SCAN at 420 eV, in 72 sites with one mean-value k-point. The search then went on from its low forms and hops in 192 sites with one mean-value k-point. In all it took 81 relaxations and 55 bands in r²SCAN. r²SCAN's barrier is from single points on the deciding structures, at 520 eV with 2×2×2 k-points. HSE06's adds to each of those the change from r²SCAN to HSE06 in the 72-site cell, where both relaxed the forms and the bands. HSE06 had no search of its own. The barrier has no spin polarisation. Single points at 420 eV, with the searches' k-points, then tested the lowest form and the highest saddle against r²SCAN's triplet and, if that lay under 2.5 eV above, against a start with opposite spins. Warnings about magnetism can come from those. A charged cell has a uniform background, and no correction, which would nearly cancel in a barrier. There is no zero-point, thermal, spin–orbit or added dispersion term.", "known_errors": "Against measured barriers of interstitials, r²SCAN missed 13 in covalent semiconductors, mostly silicon, by 0.11 eV on average (at worst 0.75 too low); 5 of H, Li and He in TiO₂, SnO₂ and In₂O₃ by 0.42 eV on average (at worst 1.15 too low); and 10 loosely measured ones, most in nitrides, by 0.43 eV on average (at worst 1.15 too low). HSE06 did about as well. None was of a halogen or in HfO₂, ZrO₂ or Al₂O₃, and a measured barrier can include trapping or be along a harder direction. The search can miss a lower form or path. A second one, with other random starts and twice the effort, moved 3 of 97 barriers by over 0.1 eV. VASP, on the same structures, came within 0.02 eV of 18 r²SCAN barriers of closed-shell defects in hosts with a gap, on average, and 0.11 at worst.", "doubts": ["Some of these results are doubtful; see the notes after them."], "migration_barrier_eV": {"r2SCAN": 1.01, "HSE06": 1.16}, "r2SCAN_barrier_is_for_travel": "within the (0 0 1) plane", "directions": {"about": "These are r²SCAN's as relaxed, and those by extent count from form A. Directions and planes are in the conventional cell, and stand for their equivalents, which together may span more dimensions than one path does. All but the lowest had a lighter search, and so are upper bounds.", "r2SCAN_barriers_by_extent_of_travel_eV": {"within the (0 0 1) plane": 0.99}}, "path": {"about": "Structures and energies here are r²SCAN's as relaxed, before the final single points, and energies count from form A. A letter stands for all of a form's copies by symmetry, and a hop may be taken either way. Up to five of the lowest forms are listed, with those on the path. Other atoms than those named may lie well off their sites.", "forms": {"A": {"r2SCAN_energy_eV": 0.0, "is": "Br between the sites. Nearest to the guest are 6 S at 2.65 to 2.66 Å."}, "B": {"r2SCAN_energy_eV": 2.82, "is": "Br between the sites, with a displaced S atom 2.2 Å from it. Nearest to the guest are 1 S at 2.22 Å, 1 Mo at 2.61 Å and 1 S at 2.64 Å."}, "C": {"r2SCAN_energy_eV": 2.89, "is": "Br between the sites. Nearest to the guest are 2 S at 2.34 to 2.35 Å, 1 Mo at 2.58 Å and 3 S at 2.78 to 2.92 Å."}, "D": {"r2SCAN_energy_eV": 5.4, "is": "Br 0.8 Å from a site of S, with a displaced S atom 2.4 Å from it. Nearest to the guest are 1 S at 2.42 Å, 3 Mo at 2.44 to 2.54 Å and 1 S at 2.85 Å."}, "E": {"r2SCAN_energy_eV": 6.53, "is": "Br between the sites, with a displaced S atom 2.5 Å from it. Nearest to the guest are 3 Mo at 2.46 to 2.64 Å, 1 S at 2.46 Å and 3 S at 2.81 to 3.01 Å."}}, "hops": [{"hop": 1, "between": ["A", "A"], "largest_moves": "Br by 3.2 Å", "r2SCAN_energies_along_it_eV": [0.0, 0.18, 0.7, 0.99, 0.87, 0.5, 0.06, 0.0], "is_the_highest": true}], "a_sequence_of_hops_that_repeats": [1], "at_the_highest_saddle": "Nearest to the guest are 2 S at 2.31 Å."}, "r2SCAN_as_relaxed_by_sites_in_the_supercell_eV": {"72": 1.15, "192": 0.99, "72, for the larger cell's form and saddle": 1.3}, "structures": {"about": "The cells are the host's measured ones. The atoms are those within 4.5 Å of the guest, in Å from it, as r²SCAN relaxed them. The saddle needn't lie beside the lowest form.", "space_group": "P6_3/mmc (194)", "conventional_cell_ang": [[3.169, 0.0, 0.0], [-1.585, 2.744, 0.0], [0.0, 0.0, 12.324]], "supercell_ang": [[12.676, 0.0, 0.0], [-6.338, 10.978, 0.0], [0.0, 0.0, 24.648]], "lowest_form": ["Br 0.00 0.00 0.00", "S 0.00 -1.89 -1.86", "S 0.00 1.89 1.86", "S -1.63 0.95 -1.86", "S 1.64 -0.94 1.86", "S -1.64 -0.95 1.87", "S 1.64 0.95 -1.87", "Mo -1.59 -0.92 -3.36", "Mo -1.59 0.92 3.36", "Mo 1.59 0.92 3.36", "Mo 0.00 -1.84 3.36", "Mo 1.59 -0.92 -3.36", "Mo 0.00 1.84 -3.36", "S -3.13 -1.81 -1.73", "S 0.00 -3.61 1.73", "S -3.13 1.81 1.73", "S 3.13 -1.81 -1.73", "S 3.13 1.81 1.73", "S 0.00 3.62 -1.73"], "highest_saddle": ["Br 0.00 0.00 0.00", "S 0.85 -0.49 2.09", "S -0.85 0.49 -2.09", "S -0.79 2.25 1.85", "S 0.79 -2.25 -1.85", "S 2.35 0.44 -1.85", "S -2.35 -0.44 1.85", "Mo -0.79 0.46 3.47", "Mo 0.79 -0.46 -3.47", "S 0.75 3.17 -1.80", "S -0.75 -3.17 1.80", "S 2.38 2.24 1.79", "S -2.38 -2.24 -1.79", "Mo 2.42 0.45 3.45", "Mo -2.42 -0.45 -3.45", "Mo -0.82 2.33 -3.45", "Mo 0.82 -2.33 3.45", "S 2.37 -3.19 1.78", "S -2.37 3.19 -1.78", "S 3.95 -0.45 1.78", "S -3.95 0.45 -1.78"]}, "notes_on_the_results": {"doubts": ["r²SCAN's barrier changed by -0.31 eV from the smaller supercell to the larger, so it may not be converged in the cell's size. The larger has twice as many layers but is only 15% wider, so the guest is hardly more dilute along them."]}, "warnings_in_any_run_including_those_set_aside": {"cutoff_below_recommended": "The cutoff of 420 eV is below the recommended 500 eV.", "changed_orbitals": "An atom's p, d or f electrons moved to other orbitals or atoms between two SCF runs.", "neb_electronic_states": "The barrier may be based on energies from two different electronic states.", "neb_end_point": "The last end point has a residual force of 0.0576 eV/Å, so the barrier from this end point is underestimated.", "barrier_in_doubt": "The path is highest at an end point, so it has no barrier, to the accuracy of force_tolerance.", "lost_moment": "An atom or the cell lost its initial magnetic moment.", "gap_may_close": "The band gap may be spurious or overestimated because this calculation uses exact exchange with too few k-points."}, "run_times": ["a first look at one charge, with several r²SCAN relaxations side by side, in our DFT code (73 atoms): 266 s on 16 vCPUs (AMD EPYC).", "a stretch of the search, which is many r²SCAN relaxations and elastic bands, in our DFT code, 3 runs (73 to 193 atoms): 3,130 to 7,351 s each on 16 vCPUs (AMD EPYC).", "r²SCAN single point, in our DFT code, 2 runs (73 atoms): 17 to 25 s each on 16 vCPUs (AMD EPYC).", "r²SCAN single point, at the higher cutoff and on the finer mesh, in our DFT code, 2 runs (193 atoms): 259 to 298 s each on 16 vCPUs (AMD EPYC).", "relaxations in r²SCAN and then in HSE06, in our DFT code (73 atoms): 87 s on 16 vCPUs (AMD EPYC).", "elastic bands in r²SCAN and then in HSE06, with their ends' relaxations, in our DFT code (73 atoms): 423 s on 16 vCPUs (AMD EPYC).", "HSE06 single point, in our DFT code (73 atoms): 92 s on 16 vCPUs (AMD EPYC).", "r²SCAN single points that test a closed shell against spin-polarised states, in our DFT code (193 atoms): 540 s on 16 vCPUs (AMD EPYC).", "r²SCAN and HSE06 single points that test a closed shell against spin-polarised states, in our DFT code, 2 runs (73 atoms): 289 to 545 s each on 16 vCPUs (AMD EPYC)."]}